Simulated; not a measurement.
{"series": "Molecular crystals with Si bonded to Cl, N, Si, and no metal", "what_changes": "the molecule", "about": "These values are gathered from the members' own records, and the series may have further members that aren't given here. A pair of members is compared in the methods that have both. The methods disagree on it if two put it in opposite orders, each by more than any stated margin, and it's otherwise too close to tell if one is within that margin. Signs are counted likewise. A percentage is null where the mean size is within the margin. Agreement between methods doesn't show that they're right.", "quantities": [{"quantity": "the static energy of sublimation, in kJ/mol", "methods_and_checks": ["Plane-wave PAW DFT in VASP 6.6.1, at 520 eV, without spin–orbit coupling. rev-vdW-DF2 relaxed the crystal, with its cell and in its starting symmetry unless a mode at Γ proved clearly unstable, and the free molecule. r²SCAN-D4, r²SCAN+rVV10 and, in all but the dearest crystals, PBE0-D4 are single points on those structures. The compound is taken to stay this crystal and to evaporate whole: melting, other crystal forms, the loss of a ligand and decomposition weren't calculated, so a value doesn't show that it can be sublimed. In a check against measurements, rev-vdW-DF2 met our marks for enthalpies and temperatures, but missed our mark for changes between like compounds. They're mostly halides, carbonyls, cyclopentadienyls and β-diketonates, with no amide or alkoxide. Some vibrations, single points and gases' shapes were redone after its first scores. On 69 measured crystals the enthalpy's mean error was 13% in rev-vdW-DF2, 13% in r²SCAN-D4, 19% in r²SCAN+rVV10 and 11% in PBE0-D4, with biases of +8%, +3%, +17% and +3%. Part of that is the measurements', as two of one compound differ by 13% on average, in the 39 that have several. In rev-vdW-DF2 the change between 92 like pairs was off by 14 kJ/mol (81% of its mean size), with the right sign in 40 of the 53 changes of 10 kJ/mol or more. On 29, the kelvins at which a measured pressure is reached were off by 8%, 12%, 8% and 12%, in that order of methods, and the pressures by a mean 1.0, 1.6, 1.0 and 1.7 powers of ten. For the 16 metal-organics, hypothetical packings included, log10 of the calculated pressure over the measured one averaged +1.2, +1.9, +0.1 and +2.4, and 9 M(acac)3's entropies of sublimation were 12 to 20% too high, which r²SCAN+rVV10's high enthalpies offset. Hypothetical packings were off by 24% in 25 enthalpies and 15% in 6 temperatures, in rev-vdW-DF2. The worst temperature, ZrBr4's, was off by -44%."], "members": [{"member": "C20H40Cl2N4Si2 (CC(C)(C)N1C=CN(C(C)(C)C)[Si]1(Cl)[Si]1(Cl)N(C(C)(C)C)C=CN1C(C)(C)C) in P2_1/c, COD 4100331", "rev-vdW-DF2": 137.1, "r²SCAN-D4": 118.7, "r²SCAN+rVV10": 140.5, "PBE0-D4": 111.8}, {"member": "C20H44Cl2N4Si2 (CC(C)(C)N1CCN(C(C)(C)C)[Si]1(Cl)[Si]1(Cl)N(C(C)(C)C)CCN1C(C)(C)C) in P2_1/c, COD 4100332", "rev-vdW-DF2": 145.0, "r²SCAN-D4": 123.9, "r²SCAN+rVV10": 147.3, "PBE0-D4": 116.7}], "agreement": {"margin": 2.0, "all methods": {"on_each_member's_sign": {"agree": 2, "disagree": 0}, "on_each_pair's_order": {"agree": 1, "disagree": 0}}, "r²SCAN-D4 against rev-vdW-DF2": {"on_each_member's_sign": {"agree": 2, "disagree": 0}, "on_each_pair's_order": {"agree": 1, "disagree": 0}, "mean_difference": -19.7, "mean_absolute_difference_as_percent_of_the_mean_size": 14.0, "mean_absolute_difference_in_changes_between_members_as_percent_of_their_mean_size": 34.2}, "r²SCAN+rVV10 against rev-vdW-DF2": {"on_each_member's_sign": {"agree": 2, "disagree": 0}, "on_each_pair's_order": {"agree": 1, "disagree": 0}, "mean_difference": 2.85, "mean_absolute_difference_as_percent_of_the_mean_size": 2.0, "mean_absolute_difference_in_changes_between_members_as_percent_of_their_mean_size": 13.9}, "PBE0-D4 against rev-vdW-DF2": {"on_each_member's_sign": {"agree": 2, "disagree": 0}, "on_each_pair's_order": {"agree": 1, "disagree": 0}, "mean_difference": -26.8, "mean_absolute_difference_as_percent_of_the_mean_size": 19.0, "mean_absolute_difference_in_changes_between_members_as_percent_of_their_mean_size": 38.0}}}]}